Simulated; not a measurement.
{"step": "MoHCp(CO)* → MoH(CO)* + (Cp)*", "abbreviations": {"Cp": "cyclopentadienyl, C5H5"}, "face": "Mo(110)", "about": "Part of a network of reactions for the thermal atomic layer deposition of Mo on itself. The slab was cut from the crystal at rev-vdW-DF2's lattice (a = 3.149 Å), and is 6.7 Å thick, with its lowest 50% of atoms held. In rev-vdW-DF2's tests of this slab with Cl, CO and an adatom, a finer k-mesh than the energies' moved an energy of adsorption by up to 0.03 eV (1.5%), a wider cell (where the site was the same) by 0.02 eV (0.8%), and more held layers by 0.02 eV (0.9%), where the percentages are of those energies' mean size. ", "method": "Plane-wave PAW DFT in our DFT code. rev-vdW-DF2 made the structures and vibrations, from starts that learned potentials proposed, and r²SCAN+rVV10, optB88-vdW and RPBE are single points on those structures. optB88-vdW is close kin to rev-vdW-DF2, so their agreement shows little, and RPBE has no dispersion, so it binds large fragments too weakly. A star marks what is adsorbed. Each fragment is alone in its cell on a clean face, where a film that grows is crowded and rough. Energies are electronic, with no zero-point energy unless they say so. The slab is Mo64, with its lowest 32 atoms held, in a cell of 1.12 nm² by 25 Å, with a dipole correction. Its k-mesh is 2×2 shifted for structures and 3×3 for energies, which are extrapolated from a Gaussian smearing of 0.2 eV. Each energy had a search for lower electronic states. rev-vdW-DF2's also tested for a magnet, and the other methods have spin only where it found one. Wavenumbers are with the slab held still, so by the reduced mass the stretch of a bond to one of its atoms is too low, by up to about half where that atom is much the lighter. Reactants and products are each at their lowest found, and apart, from runs that aren't among those timed here. Atoms count as bonded within 1.22 times the sum of their covalent radii plus 0.1 Å, and hollows of different stacking aren't told apart.", "search": "The learned potential PET-MAD began 32 scans, and refined the lowest, which it also tried at 24 other places. Another learned potential climbed from 32 copies of the lowest tops. DFT tried 2 of the lowest paths, and a lower one may exist. Moves between sites and conformers are taken to be faster than the step. One calculator jumped between all these structures, which is the likely cause of any warning on its trajectory's energy.", "known_errors": ["Against 15 barriers of small molecules on Ru, Rh, Ir and NiAl, derived from measurements (three are those of functionals that match molecular beams, one of them RPBE), the mean absolute error was 0.41 eV (46% of the mean size) in rev-vdW-DF2, 0.50 (55%) in r²SCAN+rVV10, 0.35 (39%) in optB88-vdW and 0.16 (18%) in RPBE. On average rev-vdW-DF2 put the 7 from the gas 0.56 eV (77%) too low, the 5 splittings on the surface 0.29 eV (31%) too low and the 3 recombinations 0.28 eV (22%) too high. In rev-vdW-DF2, 29 differences between them of over 0.2 eV (0.87 on average) were 58% off, and 86% had the right sign. So rev-vdW-DF2 missed our pass mark (0.2 eV and 25%, with differences under 50% off and 85% right in sign). RPBE met it. Trends between faces are barely tested. No measured case had a halogen, a precursor or a large ligand, or was on Mo or a silicide.", "In all 26 whole reactions that were checked against tabulated enthalpies (of metal halides, carbonyls and RuO₄), all four methods put the way from the gaseous precursor to the film too far uphill, by a mean 1.6 to 1.9 eV a molecule (47% to 57% of the mean size). Their spread doesn't show this error, and how it's shared among the steps is unknown.", "A random 162 steps were searched again on PET-MAD alone, about three times as hard and from another seed. In rev-vdW-DF2 its top was over 0.1 eV lower (about 14% of a typical barrier) in 24, and that much higher in 11. Only 10 of the lower ones were converged saddles that lead to the products, and those were at most 0.5 eV lower.", "As a test of the program alone, VASP made r²SCAN+rVV10 single points on the same structures for 1099 steps of smaller fragments without spin. Its barriers differed from our DFT code's by a mean 0.004 eV (0.6% of their mean size), and by at most 0.03."], "outcome": "The top is a saddle that was converged on DFT's forces, with a negative curvature along its mode. DFT relaxations from its two sides gave the structures before and after it. Those could stop at 0.05 eV/Å, so either may be a shelf and no true minimum.", "top_above_the_reactants_eV": {"r²SCAN+rVV10": 1.64, "optB88-vdW": 1.68, "RPBE": 2.1}, "reaction_energy_eV": {"rev-vdW-DF2": 0.27, "r²SCAN+rVV10": 0.27, "optB88-vdW": 0.38, "RPBE": 0.66, "range": "0.39 eV, 99% of their mean size (0.11 eV without RPBE)", "signs": "agree"}, "rates": {"about": "By transition-state theory, at kT/h over the highest in free energy of the top and the two sides, with no tunnelling, diffusion or count of equivalent paths. Where two fragments meet, a constant is per site, and is to be multiplied by both coverages. The adsorbate's atoms vibrate harmonically on a rigid slab, with imaginary modes and those under 50 cm⁻¹ raised to that, which understates the entropy of what is loosely bound.", "°C": [200, 300, 400], "forward": {"rev-vdW-DF2_zero_point_change_to_the_top_eV": -0.12, "rev-vdW-DF2_prefactor_over_the_top_at_300_°C_per_s": "6.9e+11", "log10_rate_constant_per_s": {"rev-vdW-DF2": [-3.9, -1.1, 0.8], "r²SCAN+rVV10": [-4.4, -1.5, 0.5], "optB88-vdW": [-4.8, -1.8, 0.2], "RPBE": [-9.3, -5.6, -2.9], "range": [5.4, 4.5, 3.7], "range_without_RPBE": [0.9, 0.7, 0.6]}}, "backward": {"rev-vdW-DF2_zero_point_change_to_the_top_eV": -0.02, "rev-vdW-DF2_prefactor_over_the_top_at_300_°C_per_s": "2.3e+12", "log10_rate_constant_per_s": {"rev-vdW-DF2": [0.8, 2.5], "r²SCAN+rVV10": [-2.0, 0.5, 2.2], "optB88-vdW": [-1.3, 1.1, 2.7], "RPBE": [-2.7, -0.1, 1.7], "range_without_RPBE": [0.7, 0.6, 0.5]}}}, "in_rev-vdW-DF2": {"apart": {"MoHCp(CO)*": "Mo to 4 Mo; C to 3 Mo; O to 2 Mo; H to 2 Mo", "MoH(CO)*": "Mo to 4 Mo; C to 3 Mo; H to 2 Mo", "(Cp)*": "C to 2 Mo (×4); C to 1 Mo"}, "along_the_path": {"before": {"eV_against_the_top_on_the_structures_mesh": -0.37, "parting_Mo1–C8_Å": 2.38, "bonded": "Mo to 4 Mo; C to 2 Mo (×2); C to 1 Mo (×3); C to 3 Mo; O to 2 Mo; H to 2 Mo"}, "top": {"eV_against_the_top_on_the_structures_mesh": 0.0, "parting_Mo1–C8_Å": 2.94, "bonded": "Mo to 4 Mo; C to 2 Mo (×2); H to 1 Mo; C to 1 Mo (×3); C to 3 Mo; O to 2 Mo; H to 2 Mo"}, "after": {"eV_against_the_top_on_the_structures_mesh": -0.03, "parting_Mo1–C8_Å": 3.23, "bonded": "Mo to 4 Mo; C to 2 Mo (×2); C to 1 Mo (×3); C to 3 Mo; O to 2 Mo; H to 1 Mo"}}, "at_the_top": {"bonds_to_the_slab_Å": {"Mo1–Mo(s)": [2.38, 2.5, 2.9, 3.34], "C2–Mo(s)": [2.27, 2.57], "C4–Mo(s)": [2.26, 2.47], "H5–Mo(s)": [2.16], "C6–Mo(s)": [2.37], "C8–Mo(s)": [2.44], "C10–Mo(s)": [2.39], "C12–Mo(s)": [2.23, 2.29, 2.29], "O13–Mo(s)": [2.14, 2.31], "H14–Mo(s)": [2.02, 2.06]}, "own_bonds_Å": {"C2–C4": 1.46, "C4–C6": 1.44, "C6–C8": 1.43, "C2–C10": 1.43, "C8–C10": 1.42, "Mo1–C12": 2.07, "C12–O13": 1.36, "Mo1–H14": 2.04}, "bader_charge_e": -1.97, "bader_charges_e": {"Mo1": 0.45, "C2": -0.22, "C4": -0.24, "C6": -0.13, "C8": -0.14, "C10": -0.11, "C12": -0.26, "O13": -1.08}, "work_function_eV": {"clean": 4.84, "with_it": 3.94}, "d_band_centre_of_the_bonded_atoms_when_clean_eV": -0.21, "largest_move_of_a_slab_atom_Å": 0.59, "wavenumbers_cm-1": "9i 83 116 126 136 195 205 244 283 319 321 345 429 477 545 553 573 761 766 788 796 852 888 902 915 918 974 979 1004 1009 1020 1062 1172 1287 1325 1348 1370 2675 2838 2982 3099 3131", "structure_Å": "Mo1 0.00 0.00 1.86; C2 -3.98 2.62 2.26; H3 -5.09 2.64 2.26; C4 -3.13 3.80 2.19; H5 -3.50 4.86 2.18; C6 -1.81 3.40 2.60; H7 -0.96 4.07 2.75; C8 -1.85 2.01 2.92; H9 -1.04 1.47 3.42; C10 -3.18 1.53 2.73; H11 -3.53 0.52 2.94; C12 1.72 1.10 1.51; O13 3.05 1.11 1.79; H14 -1.28 -1.56 1.57; Mo(s) -1.64 -0.28 0.00; Mo(s) -0.64 -2.77 0.09; Mo(s) 1.24 -0.31 -0.15; Mo(s) 0.33 2.30 0.13; Mo(s) -5.16 2.41 -0.02; Mo(s) -2.48 2.33 0.59; Mo(s) -3.43 4.96 0.02; Mo(s) 2.95 2.39 0.07; Mo(s) 3.96 -0.20 0.13"}}, "run_times": ["a search for a fragment's poses with the learned potential PET-MAD (78 atoms): 437 s on 16 vCPUs (AMD EPYC).", "a search for a step's saddles with the learned potential PET-MAD (78 atoms): 1,895 s on 16 vCPUs (AMD EPYC).", "rev-vdW-DF2 search for a saddle and its ends in our DFT code, with the learned potential PET-MAD choosing the steps, 2 runs (78 atoms): 761 to 864 s each on 16 vCPUs (AMD EPYC).", "rev-vdW-DF2 relaxation of a slab in our DFT code (64 atoms): 29 s on 16 vCPUs (AMD EPYC).", "rev-vdW-DF2 single point on a slab in our DFT code, with a search for lower electronic states, 3 runs (64 to 78 atoms): 20 to 362 s each on 16 vCPUs (AMD EPYC).", "r²SCAN+rVV10 single point on a slab in our DFT code, with a search for lower electronic states, 2 runs (64 to 78 atoms): 157 to 166 s each on 16 vCPUs (AMD EPYC).", "optB88-vdW single point on a slab in our DFT code, with a search for lower electronic states, 2 runs (64 to 78 atoms): 41 to 88 s each on 16 vCPUs (AMD EPYC).", "RPBE single point on a slab in our DFT code, with a search for lower electronic states, 2 runs (64 to 78 atoms): 45 to 54 s each on 16 vCPUs (AMD EPYC).", "searches for saddles and their ends with a learned potential, and not DFT (78 atoms): 25 s on one shared H100.", "rev-vdW-DF2 force constants of an adsorbate by finite differences in our DFT code, 3 runs (78 atoms): 353 to 472 s each on 16 vCPUs (AMD EPYC)."]}